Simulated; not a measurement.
{"formula": "Cr3NiN", "space_group": "P2_1/m", "property": "magnetic ground state among collinear orders", "method": {"name": "r²SCAN", "program": "dft", "known_error": "On metals of V to Ni other than oxides and halides in our tests, it told rightly whether a magnet has a net moment or is an antiferromagnet in 82 of 96, made strong magnets' net moments 14% too large on average, and gave moments to 13 of 22 that have no magnetic order. Its competing phases and elements may have used any of our builds. Put on one zero, their energies agreed within 0.13 meV per atom in nine of ten, but about one magnetic run in fifty ended in another state."}, "notes": ["The moments are spins alone, and a site's is that within a sphere whose radius is about 0.4 of its atom's shortest bond.", "A label such as Cr1 counts that element's sites, in the structure's order.", "Plain r²SCAN's moments in the antiferromagnetic metals that we tested were about right where the measured ones are large, but 1 to 2 μB too high where those are about 2 μB or less. Plain r²SCAN also gives moments, small or large, to many metals that have no magnetic order.", "r²SCAN puts the magnetic metals Cr, Fe and Co too low in energy beside many of their compounds, so this crystal's energy above the hull may be too high."], "caution": "Some of these results are doubtful; see the notes after them.", "structure": {"cell": {"a": 2.753, "b": 8.025, "c": 5.213, "beta": 104.25}, "sites": [["Cr", "2e", 0.0625, 0.25, 0.0514], ["Cr", "4f", 0.3934, 0.0343, 0.7192], ["Ni", "2e", 0.7835, 0.25, 0.4922], ["N", "2a", 0, 0, 0]], "relaxed_in": "r²SCAN", "starting_structure": "a calculated one from the Alexandria database"}, "values": {"magnetic_order": "antiferromagnetic", "kind_of_order_is_decided_in_this_method": true, "net_moment_μB_per_formula_unit": 0.0, "site_moments_μB": {"Cr1": [2.43, -2.43], "Cr2": [2.05, -2.05], "Ni": [0.21, -0.21]}, "list_of_orders": [{"order": "spins opposed in none of the Cr2–Ni pairs at 2.51 Å, all at 2.56 Å, none of the Cr1–Ni pairs at 2.64 Å, all of the Cr1–Cr2 pairs at 2.70 Å, all of the Cr1–Ni pairs at 2.92 Å, none of the Cr1–Cr1 pairs at 3.96 Å and none of the Cr2–Cr2 pairs at 3.97 Å (0.4 μB on Ni)", "energy_meV_per_magnetic_atom": -47}, {"order": "spins opposed in none of the Cr2–Ni pairs at 2.51 Å, half at 2.56 Å, none of the Cr1–Ni pairs at 2.64 Å, all of the Cr1–Cr2 pairs at 2.70 Å, all of the Cr1–Ni pairs at 2.92 Å, half of the Cr1–Cr1 pairs at 3.96 Å and half of the Cr2–Cr2 pairs at 3.97 Å (0.7 μB on Ni)", "energy_meV_per_magnetic_atom": -46}, {"order": "spins opposed in none of the Cr2–Ni pairs at 2.51 Å, none at 2.56 Å, none of the Cr1–Ni pairs at 2.64 Å, all of the Cr1–Cr2 pairs at 2.70 Å, all of the Cr1–Ni pairs at 2.92 Å, all of the Cr1–Cr1 pairs at 3.96 Å and all of the Cr2–Cr2 pairs at 3.97 Å (0.8 μB on Ni)", "energy_meV_per_magnetic_atom": -35}, {"order": "the ground state's order (spins opposed in half of the Cr2–Ni pairs at 2.51 Å, none at 2.56 Å, half of the Cr1–Ni pairs at 2.64 Å, half of the Cr1–Cr2 pairs at 2.70 Å, all of the Cr1–Ni pairs at 2.92 Å, all of the Cr1–Cr1 pairs at 3.96 Å and all of the Cr2–Cr2 pairs at 3.97 Å)", "energy_meV_per_magnetic_atom": -26}, {"order": "spins opposed in none of the Cr2–Ni pairs at 2.51 Å, none at 2.56 Å, all of the Cr1–Ni pairs at 2.64 Å, all of the Cr1–Cr2 pairs at 2.70 Å, all of the Cr1–Ni pairs at 2.92 Å, none of the Cr1–Cr1 pairs at 3.96 Å and none of the Cr2–Cr2 pairs at 3.97 Å (0.7 μB on Ni)", "energy_meV_per_magnetic_atom": 0}]}, "ground_state": {"method": "r²SCAN", "program": "dft", "energy_above_hull_meV_per_atom": 159}, "notes_on_the_results": {"notes": ["By their coarse meshes of k-points, the list's energies can be several meV off.", "The crystal's relaxation began in space group Cmcm with 10 atoms in the primitive cell, and didn't keep that symmetry.", "Another structure of this formula, one built by analogy in space group P-4m2, lies 26 meV per atom below the crystal.", "Spins are opposed in all of the Cr2–Cr2 pairs at 2.56 Å and in all of the Cr1–Cr1 pairs at 2.75 Å. The pairs that N bridges at over 140° are Cr–N–Cr at 3.90 to 4.08 Å (180°), all opposed.", "This is the lowest state found from 25 collinear starts. The list's distances and energies, per Cr, are from rougher runs with fewer k-points, on the structure relaxed from parallel spins. With the two compared states relaxed and with the full k-points, this state lies 104 meV per Cr below the state that parallel spins led to. The order that is lowest in the list ends 39 meV per Cr above this one. Some spins of a parallel start turned over by themselves, so there is no relaxed parallel state to compare with. The list leaves out further states, from −34 up.", "This order ends lower than in the list, after a relaxation that strains the crystal by up to 3.2% and shifts atoms by up to 0.14 Å."]}}